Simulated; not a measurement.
{"formula": "CoPdAs6", "space_group": "C2/m", "property": "Bader charges", "method": {"name": "r²SCAN, with Bader's analysis of the density", "program": "our DFT code", "known_error": "In our tests on over 100 crystals, our DFT code's and VASP's mean charges of an element differed by 0.01 e in the median, and by about 0.3 e at most, in perchlorates, where our DFT code's match a calculation with all the electrons."}, "notes": ["Sites are numbered by element in the order of the structure's list, and are given only where an element's atoms differ by 0.05 e or more.", "A Bader charge is not an oxidation state: in a salt it's usually smaller, and in an alloy it also counts how the atoms share the space.", "Our own script averages the atoms' charges, and gives any maximum of the density on a bond between two like atoms of a non-metal or metalloid to those atoms.", "Electrons between the atoms, as in an electride, count as an atom's unless the density has a maximum there.", "The remaining notes are on the crystal's structure and ground state.", "r²SCAN puts the magnetic metals Cr, Fe and Co too low in energy beside many of their compounds, so one that has been made can seem unstable, most of all where that element is among its competing phases."], "caution": "The crystal's structure or ground state is in some doubt; see the notes after the results.", "values": {"mean_charges_e": {"Co": 0.17, "Pd": -0.13, "As": -0.01}, "charges_of_unlike_sites_e": {"As1": 0.04, "As2": -0.05, "As3": -0.01, "As4": -0.01}, "mean_basin_volumes_Å3": {"Co": 11.7, "Pd": 17.5, "As": 20.0}}, "structure": {"cell": {"a": 11.855, "b": 8.42, "c": 8.451, "beta": 134.5}, "sites": [["Co", "4e", 0.25, 0.25, 0], ["Pd", "4f", 0.25, 0.25, 0.5], ["As", "4i", 0.1436, 0, 0.2861], ["As", "4i", 0.1509, 0, 0.9902], ["As", "8j", 0.0119, 0.3484, 0.6592], ["As", "8j", 0.1513, 0.3525, 0.1408]], "relaxed_in": "r²SCAN", "starting_structure": "a calculated one from the Alexandria database"}, "ground_state": {"method": "r²SCAN", "program": "our DFT code", "energy_above_hull_meV_per_atom": 49, "magnetic_order": "ferromagnetic", "kind_of_order_is_decided_in_this_method": false}, "notes_on_the_results": {"notes": ["The remaining notes are on the crystal's structure and ground state.", "The magnetic order is undecided, since the lowest states are too close to rank with confidence. DFT often gives a metal weak moments that the real one lacks, so this one's may not be real."]}, "run_times": {"this_property": ["Our DFT code, r²SCAN single point with Bader charges (16 atoms, 288 k-points, spin-polarised): 1.7 min on 16 vCPUs (AMD EPYC)."]}}